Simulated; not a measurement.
{"formula": "CaZn2F6", "space_group": "P-31m", "property": "band gap under pressure", "method": {"name": "r²SCAN, from cells of slightly less and more volume with the shape and atoms relaxed, at 0 K", "program": "dft", "known_error": "In our tests of r²SCAN on nine mostly stiff crystals without moments, the gap's dE/d ln V was on average 1.0 eV from the measured one and its dE/dP 7 meV per GPa, though a soft crystal's error per GPa can be many times that."}, "notes": ["The remaining notes are on the crystal's structure and ground state.", "The gap of a halide in r²SCAN is typically 25 to 35% too narrow, by our tests."], "structure": {"cell": {"a": 5.25, "c": 4.883}, "sites": [["Ca", "1a", 0, 0, 0], ["Zn", "2d", "1/3", "2/3", 0.5], ["F", "6k", 0.3516, 0, 0.2746]], "relaxed_in": "r²SCAN", "starting_structure": "a calculated one from the Alexandria database"}, "values": {"gap_slope_with_pressure_meV_per_GPa": 27.9, "gap_slope_with_log_volume_eV": -2.29, "least_direct_gap_slope_with_log_volume_eV": -2.89, "hydrostatic_bulk_modulus_GPa": 82.1}, "ground_state": {"method": "r²SCAN", "program": "dft", "energy_above_hull_meV_per_atom": 17, "band_gap_eV": 5.48, "magnetic_order": "none"}, "notes_on_the_results": {"notes": ["With 2% less and more volume (steps of 0.02 in ln V), and the shape and atoms relaxed, the pressure changes by +1.70 and −1.59 GPa, which is a bulk modulus of 82.1 GPa. Each 1% of volume changes a by 0.20% and c by 0.60%.", "The r²SCAN gap changes by +45 meV when squeezed and by −46 meV when stretched, so dE/d ln V is −2.29 eV and dE/dP is 27.9 meV per GPa.", "The least direct gap changes by +58 meV when squeezed and by −58 meV when stretched, so its dE/d ln V is −2.89 eV and its dE/dP is 35.3 meV per GPa."]}, "run_times": {"this_property": ["r²SCAN relaxation in a fixed cell, 7 runs (9 atoms, 392 k-points): from 5 s (1 step) to 7 s (4 steps) on 16 vCPUs (AMD EPYC), summing to 44 s.", "r²SCAN single point with band energies, 3 runs (9 atoms, 96 k-points): from 7 s (bands at 36 k-points) to 11 s (bands at 40 k-points) on 4 vCPUs (AMD EPYC), summing to 29 s.", "Together these used 14 vCPU-minutes."]}}